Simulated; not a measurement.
{"series": "desorption of a radical, as the face changes (reaction: CH₃* → CH₃(g); crystal: diamond; cover of the other sites: H; other atom's group: H; at a surface C atom)", "what_changes": "the face", "about": "These values are gathered from the members' own records, and the series may have further members that aren't given here. A pair of members is compared in the methods that have both. The methods disagree on it if two put it in opposite orders, each by more than any stated margin, and it's otherwise too close to tell if one is within that margin. Signs are counted likewise. A percentage is null where the mean size is within the margin. Agreement between methods doesn't show that they're right.", "quantities": [{"quantity": "the desorption energy, in eV", "methods_and_checks": ["Plane-wave PAW DFT on slabs in the DFT code, with no zero-point terms. A learned potential proposed the structures, r²SCAN+rVV10 converged them, and any other method is a single point on those. Too few measurements were found to check this sort of step. Against the measured barrier to methyl's desorption from GaAs(001), whose face and coverage needn't be ours, r²SCAN+rVV10 was 0.37 eV too low (19% of its size). On the same structures the error was 0.26 eV (13%) in HSE06-D3(BJ), 0.36 eV (18%) in rev-vdW-DF2, 0.74 eV (38%) in RPBE. RPBE has no dispersion term, so can put a state that dispersion binds, as it does a large adsorbed molecule, far too high. The methods' agreement is therefore also counted without it."], "members": [{"member": "(001)-2×1", "r²SCAN+rVV10": 3.77, "HSE06-D3(BJ)": 4.02, "rev-vdW-DF2": 4.03, "RPBE": 3.31, "ωB97M-V": 4.24}, {"member": "(110)", "r²SCAN+rVV10": 2.69, "HSE06-D3(BJ)": 2.97, "rev-vdW-DF2": 2.96, "RPBE": 2.18, "ωB97M-V": 3.2}, {"member": "(111)", "r²SCAN+rVV10": 3.42, "HSE06-D3(BJ)": 3.68, "rev-vdW-DF2": 3.67, "RPBE": 2.88, "ωB97M-V": 3.93}], "agreement": {"margin": 0.03, "all methods but RPBE": {"on_each_member's_sign": {"agree": 3, "disagree": 0}, "on_each_pair's_order": {"agree": 3, "disagree": 0}}, "all methods": {"on_each_member's_sign": {"agree": 3, "disagree": 0}, "on_each_pair's_order": {"agree": 3, "disagree": 0}}, "HSE06-D3(BJ) against r²SCAN+rVV10": {"on_each_member's_sign": {"agree": 3, "disagree": 0}, "on_each_pair's_order": {"agree": 3, "disagree": 0}, "mean_difference": 0.263, "mean_absolute_difference_as_percent_of_the_mean_size": 8.0, "mean_absolute_difference_in_changes_between_members_as_percent_of_their_mean_size": 2.8}, "rev-vdW-DF2 against r²SCAN+rVV10": {"on_each_member's_sign": {"agree": 3, "disagree": 0}, "on_each_pair's_order": {"agree": 3, "disagree": 0}, "mean_difference": 0.26, "mean_absolute_difference_as_percent_of_the_mean_size": 7.9, "mean_absolute_difference_in_changes_between_members_as_percent_of_their_mean_size": 1.9}, "ωB97M-V against r²SCAN+rVV10": {"on_each_member's_sign": {"agree": 3, "disagree": 0}, "on_each_pair's_order": {"agree": 3, "disagree": 0}, "mean_difference": 0.497, "mean_absolute_difference_as_percent_of_the_mean_size": 15.1, "mean_absolute_difference_in_changes_between_members_as_percent_of_their_mean_size": 3.7}, "RPBE against r²SCAN+rVV10": {"on_each_member's_sign": {"agree": 3, "disagree": 0}, "on_each_pair's_order": {"agree": 3, "disagree": 0}, "mean_difference": -0.503, "mean_absolute_difference_as_percent_of_the_mean_size": 15.3, "mean_absolute_difference_in_changes_between_members_as_percent_of_their_mean_size": 7.4}}}]}